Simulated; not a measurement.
{"formula": "K2Mg3SiAs4", "space_group": "C222", "property": "electric field gradients and quadrupole couplings", "method": {"name": "r²SCAN+rVV10", "program": "dft", "known_error": "In our tests on 74 crystals, 83 quadrupole couplings of various elements lay typically 10% from the measured ones, and within 25% four times in five, though small ones can be far off."}, "notes": ["The gradients are for atoms at rest. Vzz is the tensor's principal value of largest size. A coupling is the size of eQVzz/h, for the isotope's tabulated quadrupole moment Q (Stone, IAEA, INDC(NDS)-0833, 2021). A site's number counts its element's sites in the structure's order.", "The remaining notes are on the crystal's structure and ground state.", "The gap in r²SCAN+rVV10 is typically 20 to 30% too narrow, by our tests."], "caution": "Some of these results are doubtful; see the notes after them.", "structure": {"cell": {"a": 6.022, "b": 14.05, "c": 6.024}, "sites": [["K", "4k", 0.25, 0.25, 0.2589], ["Mg", "2a", 0, 0, 0], ["Mg", "2b", 0, 0.5, 0], ["Mg", "2c", 0.5, 0, 0.5], ["Si", "2d", 0, 0, 0.5], ["As", "8l", 0.2265, 0.1055, 0.7269]], "relaxed_in": "r²SCAN+rVV10", "starting_structure": "a calculated one, made by putting other elements into a structure from the Materials Project or the Crystallography Open Database and relaxing it with the learned potential PET-OMat"}, "values": {"sites": {"K": {"Vzz_1e21_V_per_m2": 0.93, "asymmetry": 0.97, "isotope": "39K", "quadrupole_coupling_size_MHz": 1.35, "highest_NQR_line_MHz": 0.773}, "Mg1": {"Vzz_1e21_V_per_m2": -0.26, "asymmetry": 0.04, "isotope": "25Mg", "quadrupole_coupling_size_MHz": 1.25, "highest_NQR_line_MHz": 0.374}, "Mg2": {"Vzz_1e21_V_per_m2": 1.4, "asymmetry": 0.01, "isotope": "25Mg", "quadrupole_coupling_size_MHz": 6.73, "highest_NQR_line_MHz": 2.02}, "Mg3": {"Vzz_1e21_V_per_m2": -0.24, "asymmetry": 0.13, "isotope": "25Mg", "quadrupole_coupling_size_MHz": 1.17, "highest_NQR_line_MHz": 0.351}, "Si": {"Vzz_1e21_V_per_m2": 0.185, "asymmetry": 0.01}, "As": {"Vzz_1e21_V_per_m2": 17.3, "asymmetry": 0.41, "Vzz_axis": "towards a neighbouring Si", "isotope": "75As", "quadrupole_coupling_size_MHz": 130, "highest_NQR_line_MHz": 67.0}}}, "ground_state": {"method": "r²SCAN+rVV10", "program": "dft", "energy_above_hull_meV_per_atom": 10, "magnetic_order": "none"}, "notes_on_the_results": {"notes": ["By Löwdin's projections, As's p orbital along the axis of Vzz holds 1.21 electrons, and the two across it 1.64 each on average. These counts move charge from anions to cations, so they compare only between sites with like neighbours, and to about 0.03 electron. In our tests such counts followed large changes of a gradient, but not always those of about 10%.", "Where the asymmetry is near 1, Vzz's sign and axis say little."]}, "run_times": {"this_property": ["r²SCAN+rVV10 single point with electric field gradients (10 atoms, 144 k-points): 22 s on 4 vCPUs (Intel Xeon).", "r²SCAN+rVV10 single point (10 atoms, 144 k-points): 26 s on 4 vCPUs (Intel Xeon).", "Together these used 3.2 vCPU-minutes."]}}